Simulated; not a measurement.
{"formula": "ScCu", "space_group": "Pm-3m", "property": "relaxed structure and ground state", "method": {"name": "SCAN", "program": "VASP 6.6.1", "in_general": "The crystal is relaxed with density functional theory in VASP, a plane-wave PAW code, using SCAN, a meta-GGA functional, with spin. DFT starts from a learned potential's guess (PET-MAD or PET-OMat) where that lies near the starting structure, and from the starting structure too where the guess goes far. A few collinear magnetic orders are tried wherever a moment survives, and the relaxation keeps the starting symmetry unless such an order lowers it. All this is at 0 K, for perfectly ordered crystals, without zero-point energy, spin–orbit coupling, a Hubbard U or long-range dispersion forces. VASP gives the energies, forces and stresses, and our own optimiser moves the atoms and the cell, with the stress corrected for the finite cutoff."}, "structure": {"cell": {"a": 3.225}, "sites": [["Sc", "1a", 0, 0, 0], ["Cu", "1b", 0.5, 0.5, 0.5]], "relaxed_in": "SCAN", "starting_structure": "a measured one from the Crystallography Open Database", "before_relaxation": {"space_group": "Pm-3m", "cell": {"a": 3.256}, "sites": [["Sc", "1a", 0, 0, 0], ["Cu", "1b", 0.5, 0.5, 0.5]]}}, "values": {"volume_Å3_per_atom": 16.76, "density_g_per_cm3": 5.37, "formation_energy_eV_per_atom": -0.347, "band_gap_eV": 0.0, "magnetic_order": "none"}, "measured": ["Measured at an unlisted temperature: a = 3.256 Å (Transactions of the Metallurgical Society of AIME 224, 1082, 1962; COD 1523972). The relaxed volume is 2.8% smaller."], "notes_on_the_results": {"notes": ["Relaxed ScCu: space group Pm-3m, 2 atoms in the primitive cell, 16.76 Å³ per atom, 5.37 g/cm³", "Neighbours: Sc has 8 Cu at 2.79 Å and 6 Sc at 3.22 Å. Cu has 8 Sc at 2.79 Å and 6 Cu at 3.22 Å.", "Formation energy: −0.347 eV per atom, from hcp Sc (space group P6_3/mmc, ferromagnetic in SCAN, unlike the real metal) and fcc Cu (space group Fm-3m).", "Magnetism: no moments. No lower state came from starting with parallel spins.", "Band gap (SCAN): none, so it is a metal. The density of states at the Fermi level, averaged over about 0.1 eV, is 0.61 per eV per atom."]}, "run_times": {"this_calculation": ["VASP, SCAN single point, 3 runs (2 atoms, light settings): from 33 s (128 k-points, spin-polarised) to 51 s (1,372 k-points, spin-polarised) on 4 vCPUs (Intel Xeon), summing to 2.0 min.", "The learned potential PET-OMat, finite-difference Hessian to precondition DFT's relaxation, 2 runs (2 atoms): 7 to 12 s each on 4 vCPUs.", "VASP, SCAN relaxation, 2 runs (2 atoms, 3 steps): 1.9 min (1,372 k-points) and 3.1 min (3,456 k-points) on 4 vCPUs (Intel Xeon).", "VASP, SCAN single point with band energies (2 atoms, 1,372 k-points, bands at 140 k-points): 90 s on 4 vCPUs (Intel Xeon).", "Together these used 35 vCPU-minutes."]}}